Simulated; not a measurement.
{"formula": "LaY2Mg", "space_group": "P4/mmm", "property": "relaxed structure and formation energy", "method": {"name": "r²SCAN", "program": "dft", "known_error": "On alloys and other crystals with few anions or none in our tests, it missed measured formation enthalpies by 0.05 eV per atom and volumes by 1.5% on average. Its competing phases and elements may have used any of our builds. Put on one zero, their energies agreed within 0.13 meV per atom in nine of ten, but about one magnetic run in fifty ended in another state."}, "notes": ["A learned potential took the relaxation's first steps, and DFT finished it. No distortion of lower symmetry was looked for, except any that an order of spins or orbitals brings, so the crystal may be unstable against one.", "The hull is built from a list of measured and predicted phases of these elements, in the same method. Most of those were relaxed by a learned potential and then loosely by DFT, which in a few left the potential's cell as it was.", "In our tests the cohesive energies of 22 transition metals missed by 0.4 eV per atom on average, and a compound carries its elements' errors in proportion.", "The states at the Fermi level are averaged over about 0.1 eV.", "The formation energy is relative to double hcp La, hcp Y (ferromagnetic in r²SCAN, unlike the real metal; the moments lower that metal by about 40 meV per Y atom) and hcp Mg.", "Our list of phases has no other structure of this formula, so none was compared.", "r²SCAN can give a metal moments that are too large, or that the real one lacks, and can choose the wrong order."], "structure": {"cell": {"a": 3.818, "c": 8.774}, "sites": [["La", "1a", 0, 0, 0], ["Y", "2h", 0.5, 0.5, 0.2818], ["Mg", "1b", 0, 0, 0.5]], "relaxed_in": "r²SCAN", "before_relaxation": {"source": "a calculated one from the Alexandria database", "space_group": "P4/mmm", "cell": {"a": 3.728, "c": 9.009}, "sites": [["La", "1a", 0, 0, 0], ["Y", "2h", 0.5, 0.5, 0.2831], ["Mg", "1b", 0, 0, 0.5]]}}, "values": {"formation_energy_eV_per_atom": -0.044, "energy_above_hull_meV_per_atom": 19, "cohesive_energy_eV_per_atom": 3.51, "band_gap_eV": 0.0, "states_at_fermi_level_per_eV_per_atom": 0.82, "unenhanced_sommerfeld_coefficient_mJ_per_K2_per_mol_of_atoms": 1.93, "density_g_per_cm3": 4.43, "volume_Å3_per_atom": 31.98, "magnetic_order": "antiferromagnetic", "kind_of_order_is_decided_in_this_method": true, "net_moment_μB_per_formula_unit": 0.0, "dimensions_of_bonding": 3, "is_polar": false, "nearest_neighbours_Å": {"Y–Mg": 3.31, "La–Y": 3.66}, "neighbours": {"La": "8 Y at 3.66 Å and 4 La at 3.82 Å", "Y": "4 Mg at 3.31 Å, 4 La at 3.66 Å and 5 Y (4 at 3.82 and 1 at 3.83 Å)", "Mg": "8 Y at 3.31 Å [cube]"}, "shortest_distances_of_other_pairs_Å": {"Mg–Mg": 3.82}, "lowest_mixture_of_other_formulas": [{"formula": "LaMg", "space_group": "Pm-3m", "share_of_atoms": 0.5, "formation_energy_eV_per_atom": -0.125, "structure_is_from": "the Materials Project"}, {"formula": "Y", "share_of_atoms": 0.5}], "energy_above_that_mixture_meV_per_atom": 19}, "run_times": {"relaxation_and_ground_state": ["The learned potential PET-MAD, first guess at the structure, which DFT may not use (4 atoms): 14 s on 4 vCPUs (AMD EPYC).", "r²SCAN single point, 14 runs: from 7 s (4 atoms, 384 k-points, light settings) to 37 s (8 atoms, 324 k-points, spin-polarised) on 4 vCPUs (AMD EPYC), summing to 3.8 min.", "r²SCAN relaxation, 2 runs (4 atoms, 294 k-points, spin-polarised): 21 s (5 steps) and 24 s (4 steps) on 4 vCPUs (AMD EPYC).", "r²SCAN relaxation, 2 runs: 16 s (4 atoms, 1,620 k-points, 6 steps) and 16 s (8 atoms, 144 k-points, spin-polarised, 5 steps) on 16 vCPUs (AMD EPYC).", "r²SCAN single point with band energies (8 atoms, 324 k-points, bands at 111 k-points, spin-polarised): 18 s on 16 vCPUs (AMD EPYC).", "Together these used 32 vCPU-minutes."]}}